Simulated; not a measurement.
{"formula": "K2S5", "space_group": "P2_12_12_1", "property": "Seebeck coefficient against doping and temperature", "of": {"carriers": "holes"}, "method": {"name": "Boltzmann equation at a constant relaxation time, on HSE06's bands with spin–orbit coupling, as our own script fitted them to its levels and r²SCAN's", "program": "The DFT code and BoltzTraP2 26.3.1", "known_error": "In our only tests with gaps over 1 eV in r²SCAN, on three oxides and TiCoSb, whose gaps reach 2.2 eV, it fell short of all 14 measured coefficients, typically by a third. Our checks add no k-points between the lines that a note describes, so a value can occasionally be off by several times what they show, above all where many bands cross near an edge, as in a supercell."}, "notes": ["Each mass is that of one parabolic band with as many holes and the same conductivity or Seebeck coefficient.", "While one sign of carrier conducts, the coefficient depends on how the relaxation time changes with energy, and not on its length. The second set of values has scattering in proportion to the density of states, which in doped crystals missed measurements by more, nearly always falling short, and sometimes had the wrong sign.", "The highest power factor is sought among the dopings of 10¹⁷ to 10²¹ per cm³ that give the coefficient the carriers' own sign, and leave the Fermi level within 0.5 eV of the gap.", "Doping only moves the Fermi level in the static crystal's bands, which is crude at 10²¹ per cm³. Phonon drag and polarons are left out, and whether the crystal can be so doped or so heated isn't calculated.", "The remaining notes are on the crystal's structure and ground state.", "The gap in r²SCAN+rVV10 is typically 20 to 30% too narrow, by our tests."], "caution": "Some of these results are doubtful; see the notes after them.", "values": {"net_doping_per_cm3": [1e+18, 1e+19, 1e+20, 1e+21], "seebeck_coefficient_microvolt_per_K": {"300 K": [652, 454, 256, 72], "600 K": [717, 519, 321, 129], "900 K": [760, 561, 363, 169]}, "seebeck_coefficient_with_scattering_by_density_of_states_microvolt_per_K": {"300 K": [629, 431, 231, 28], "600 K": [684, 486, 287, 90], "900 K": [725, 527, 329, 133]}, "seebeck_coefficient_by_axis_microvolt_per_K": {"a": {"300 K": [658, 459, 262, 82], "600 K": [724, 526, 328, 135], "900 K": [763, 565, 366, 171]}, "b": {"300 K": [642, 444, 245, 46], "600 K": [696, 497, 299, 101], "900 K": [738, 540, 342, 148]}, "c": {"300 K": [null, null, null, null], "600 K": [null, null, null, null], "900 K": [null, null, null, null]}}, "conductivity_over_relaxation_time_1e18_per_ohm_m_s": {"300 K": [0.0072, 0.072, 0.7, 5.2], "600 K": [0.0047, 0.047, 0.46, 3.6], "900 K": [0.0033, 0.033, 0.32, 2.7]}, "conductivity_over_relaxation_time_by_axis_1e18_per_ohm_m_s": {"a": {"300 K": [0.012, 0.12, 1.1, 8.8], "600 K": [0.008, 0.08, 0.78, 6.4], "900 K": [0.0057, 0.057, 0.56, 4.8]}, "b": {"300 K": [0.0098, 0.098, 0.95, 6.2], "600 K": [0.0056, 0.056, 0.54, 3.8], "900 K": [0.0035, 0.035, 0.34, 2.7]}, "c": {"300 K": [null, null, null, null], "600 K": [null, null, null, null], "900 K": [null, null, null, null]}}, "fermi_level_below_the_valence_band_top_eV": {"300 K": [-0.15, -0.09, -0.02, 0.07], "600 K": [-0.34, -0.22, -0.1, 0.04], "900 K": [-0.56, -0.38, -0.2, -0.01]}, "conductivity_mass_in_electron_masses": {"300 K": [3.9, 3.9, 4.0, 5.5], "600 K": [6.0, 6.0, 6.2, 7.8], "900 K": [8.6, 8.6, 8.7, 10]}, "seebeck_mass_in_electron_masses": {"300 K": [3.4, 3.4, 3.3, 2.5], "600 K": [2.8, 2.8, 2.8, 2.5], "900 K": [2.6, 2.6, 2.6, 2.4]}, "highest_power_factor_over_relaxation_time_1e10_W_per_m_K2_s": {"300 K": 5.3, "600 K": 7.0, "900 K": 7.9}, "doping_at_that_power_factor_per_cm3": {"300 K": 2e+20, "600 K": 5e+20, "900 K": 8e+20}, "seebeck_coefficient_at_that_power_factor_microvolt_per_K": {"300 K": 181, "600 K": 188, "900 K": 191}, "gap_of_these_bands_eV": 2.67}, "structure": {"cell": {"a": 6.388, "b": 6.597, "c": 16.879}, "sites": [["K", "4a", 0.0832, 0.2466, 0.1611], ["K", "4a", 0.1148, 0.4155, 0.512], ["S", "4a", 0.0548, 0.7497, 0.159], ["S", "4a", 0.055, 0.6137, 0.801], ["S", "4a", 0.0744, 0.363, 0.8754], ["S", "4a", 0.087, 0.9175, 0.5216], ["S", "4a", 0.2462, 0.838, 0.8488]], "relaxed_in": "r²SCAN+rVV10", "starting_structure": "a calculated one from the Materials Project"}, "ground_state": {"method": "r²SCAN+rVV10", "program": "dft", "energy_above_hull_meV_per_atom": 0, "magnetic_order": "none"}, "notes_on_the_results": {"notes": ["The bands are r²SCAN's, corrected by a fit to HSE06's own levels at 34 k-points. Near the edges the fit misses a point that is left out of it by about 7 meV, on average.", "The bands have a gap of 2.67 eV, against a gap of 1.94 eV in r²SCAN with spin–orbit coupling.", "The sums count the calculated bands' states within 1.2 eV of the band edges, with BoltzTraP2's limit on the Fermi function's argument (fd._FD_XMAX) set to 60. For the second set, our script finds the mean squared velocity at each energy in bins of 0.005 meV, on up to eight randomly shifted k-meshes.", "BoltzTraP2 interpolated the bands from 549 k-points that symmetry leaves distinct, and misses further points near the edges by about 1 meV. The crystal's lattice planes lie up to 16.9 Å apart, so each k-point near a band edge was put on a line of 16 across the zone, at right angles to those planes. As a check, the sums were repeated with lines of half as many, and with a Fourier series that is smoother from one line to the next, each time with other random shifts. That changes the given tables of Seebeck coefficients and conductivities by 2% or less, with a coefficient's size taken as at least 86 μV/K and at most 500. Any that it changes by over 5%, or doesn't give, is null, as is an axis's coefficient wherever its conductivity is. So is any mass or power factor that rests on one, or itself changes by over 10%, or whose best doping isn't settled. The values along an axis are null wherever it conducts under 2% as well as the best, since the fit's errors of a few meV can exceed the bands' own dispersion along it.", "The values without an axis are for grains of all orientations side by side. It can conduct under 5% as well along c as it does at best, so the coefficient there is of little use.", "The remaining notes are on the crystal's structure and ground state.", "Only estimates put some other structures of this formula higher, so one may still be lower. They rest partly on a stored DFT result in the DFT code's r²SCAN, shifted by a fit to the scale of the DFT code's r²SCAN+rVV10, and partly on a structure that a learned potential relaxed, and DFT didn't."]}, "run_times": {"this_property": ["r²SCAN single point (28 atoms, 18 k-points): 27 s on 4 vCPUs (AMD EPYC).", "r²SCAN single point (28 atoms, 60 k-points): 17 s on 16 vCPUs (AMD EPYC).", "r²SCAN single point with band energies, 2 runs (28 atoms, 18 k-points): 14 s (bands at 12 k-points) and 34 s (bands at 38 k-points) on 16 vCPUs (AMD EPYC).", "r²SCAN+SOC single point with band energies, 6 runs (28 atoms, 18 k-points): from 52 s (bands at 18 k-points) to 2.4 min (bands at 46 k-points) on 16 vCPUs (Intel Xeon), summing to 9.0 min.", "Gaussian-process model of a hybrid's correction to the bands, 3 runs: 1 to 2 s each on 4 vCPUs (AMD EPYC), summing to 4 s.", "HSE06+SOC single point with band energies, 5 runs (28 atoms, 9 k-points, bands at 6 k-points, light settings): 4.6 to 7.7 min each on 32 vCPUs (Intel Xeon), summing to 29 min.", "r²SCAN+SOC single point with band energies, 6 runs (28 atoms, 18 k-points): from 2.8 min (bands at 73 k-points) to 4.2 min (bands at 72 k-points) on 16 vCPUs (Intel Xeon), summing to 20 min.", "BoltzTraP2, band interpolation and Boltzmann transport, 3 runs (28 atoms, 36 bands): from 39 s to 41 s (both of those: 549 irreducible k-points) on 4 vCPUs (AMD EPYC), summing to 2.0 min.", "Together these used 23 vCPU-hours."]}}